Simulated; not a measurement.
{"material": "amorphous SiO₂/largely crystalline HfO₂ with an oxide layer of 75% Ta and 25% Sr", "family": "dipole layers between amorphous silica and largely crystalline hafnia", "design": {"dopant": "Ta", "codopant": "Sr", "share": 25}, "added_cations_1e14_per_cm2": {"Sr": 1.81, "Ta": 5.44}, "method": "Learned potentials made this structure. NEP89 quenched the two films, and PET-MAD relaxed them, and then, with every mass set to 25 u, melted the middle of the stack at 5000 K, held it at 3200 K for 4.5 ps, cooled it to 1400 K in 9 ps and then to 100 K, and relaxed it. r²SCAN at 500 eV (PAW, Γ point, dipole correction) then relaxed it for up to 12 steps, towards 0.12 eV/Å. Atoms tagged 0 stayed where the potentials put them, and those tagged 2 moved as one body. The undoped stacks' and crystalline oxides' values were calculated beforehand in the DFT code, with the same PAW files. A threshold shift is the vacuum step of a blank, which is the same stack with a layer of HfO₂, less this stack's.", "check_against_measurements": "This method missed its check: for six elements, differences between mean shifts were 0.32 V off, where 0.25 was allowed and predicting no change gives 0.44. That supports a large change's direction, and not its size. The other quantities are unchecked. Measured with Sr alone, in other stacks: the most negative of five caps of unknown dose (Kirsch et al., Applied Physics Letters, 2008), whose shifts were 0.25 to 0.6 V in size (Sivasubramani et al., VLSI Symposium 2007).", "limits": "There is no silicon channel, gate metal or fixed charge, and the layer was put at the interface by hand. The potentials have no explicit long-range electrostatics. PET-MAD's energies favour large dipoles more than r²SCAN's do, so it probably exaggerates differences between layers. The slab's free faces can set its gap. The melt's height is fixed by an assumed volume for each oxide, which the added thickness mostly repeats.", "note": "This is one small glass. Its step scatters from glass to glass by 0.6 to 1.2 V, depending on the layer, so only the mean of many is a prediction. A state's shares are as the DFT code divides it among the atoms, and another division would give other shares.", "zero_of_the_shifts": "The blank only adds HfO₂ to HfO₂, which should shift nothing, yet its vacuum step lies 0.26 ± 0.05 V from that of the stack with no layer, for an unknown cause. So the zero of these shifts is unsure by about that much, and those from the blank were mostly more negative than the measured ones.", "threshold_shift_of_all_cells_V": {"mean": -0.465, "standard_error": 0.065, "cells": 127, "mean_from_the_stack_with_no_layer": -0.205}, "r2SCAN": {"vacuum_step_hafnia_less_silica_eV": -1.288, "slab_gap_eV": 4.254, "highest_filled_state_shares": {"O": 0.94, "Si": 0.0, "Hf": 0.03, "Ta": 0.02, "Sr": 0.0}, "lowest_empty_state_shares": {"O": 0.37, "Si": 0.02, "Hf": 0.03, "Ta": 0.58, "Sr": 0.0}, "threshold_shift_V": 0.143, "largest_force_left_eV_per_angstrom": 0.072, "dopants": {"Sr": {"effective_coordination_number": 6.0, "oxygen_bond_angstrom": 2.565, "share_of_its_oxygens_on_Si": 0.36, "share_of_its_oxygens_on_Hf": 0.27}, "Ta": {"effective_coordination_number": 4.66, "oxygen_bond_angstrom": 1.9, "share_of_its_oxygens_on_Si": 0.29, "share_of_its_oxygens_on_Hf": 0.42}}, "Si_O_Si_bridges": 44, "oxygens_on_one_Si": 8, "O_O_bonds": 0}, "structure_from_the_learned_potentials": {"cell_angstrom": [10.5, 10.5, 29.0], "elements": "O O O O O O O O O Si O O Si Si O Si Si Si O O O O O O O Si O O O O O Si O O O O O O O O O O Si Si Si O Si O O O Si O O O Si Si O O Si Si Si O Si O Si Si O O Si O Si Si O Hf O O Hf Hf Hf O O Hf Hf O O O O Hf O O O O Hf Hf Hf Hf Hf O O O O Hf Hf O O O Hf O Hf O O O Hf Hf O O Hf O O Hf O Hf O O O Hf Hf O O O O O O Hf O O O O O O O O O O O O O Ta O O O Ta Ta Ta O O O O O O Ta Sr Sr O O O O Ta O", "tags": "0110111011010100010100100010011100100001110011011111110100010000010011112111221212211112112211111122211222221222112122222212122111112212221211111111111111111111111111111", "positions_angstrom": [[2.528, 2.356, 7.568], [2.48, 8.021, 10.801], [8.778, 10.142, 10.43], [9.384, 2.866, 5.295], [1.593, 6.151, 12.928], [0.098, 4.401, 11.704], [9.124, 9.165, 12.763], [5.701, 1.542, 7.953], [6.606, 2.025, 10.42], [1.457, 7.48, 9.7], [9.777, 0.232, 5.564], [1.267, 5.961, 10.154], [1.121, 2.605, 8.342], [9.207, 0.076, 11.925], [4.651, 5.591, 5.025], [5.046, 5.304, 8.179], [5.757, 1.38, 6.34], [9.143, 8.947, 9.401], [10.267, 6.33, 7.38], [4.048, 2.303, 10.083], [6.161, 8.542, 7.682], [0.676, 4.146, 8.185], [2.583, 10.405, 11.331], [8.3, 8.687, 6.013], [2.06, 7.514, 8.166], [2.782, 2.344, 5.949], [4.245, 8.435, 12.555], [6.246, 7.569, 5.24], [6.214, 5.723, 7.147], [7.914, 7.861, 9.374], [0.035, 8.245, 9.845], [9.201, 5.093, 11.136], [2.756, 3.814, 5.261], [6.211, 10.37, 5.866], [2.983, 4.523, 11.321], [10.495, 1.789, 7.5], [9.468, 9.701, 8.019], [2.093, 6.323, 5.856], [4.251, 1.66, 5.727], [6.059, 10.184, 12.788], [1.23, 1.927, 9.835], [6.869, 7.747, 12.679], [6.706, 8.83, 6.186], [8.045, 3.649, 5.881], [2.765, 8.97, 12.061], [2.465, 2.237, 12.17], [3.29, 5.213, 5.844], [7.937, 5.076, 15.87], [8.237, 1.254, 12.485], [5.254, 6.594, 9.215], [1.593, 1.201, 11.269], [5.57, 4.005, 8.966], [5.785, 8.806, 10.433], [9.025, 6.454, 12.03], [1.117, 7.121, 6.894], [3.693, 3.078, 11.485], [1.428, 1.684, 5.3], [7.371, 4.934, 5.053], [9.78, 4.975, 8.146], [1.561, 5.282, 11.609], [6.162, 5.963, 5.542], [6.855, 2.518, 5.905], [9.676, 9.382, 6.448], [8.59, 4.231, 7.321], [10.389, 1.69, 5.868], [6.274, 7.895, 9.157], [3.717, 4.89, 7.374], [0.492, 8.458, 6.203], [5.765, 8.763, 12.048], [9.216, 5.398, 9.571], [5.497, 2.42, 9.312], [8.481, 7.678, 12.983], [3.461, 9.018, 23.975], [3.328, 4.207, 18.719], [5.036, 7.972, 18.116], [5.19, 5.119, 18.484], [1.712, 2.617, 23.545], [1.713, 7.866, 23.542], [10.48, 4.552, 18.19], [6.964, 6.577, 23.911], [1.355, 3.206, 19.08], [3.462, 5.202, 22.444], [5.213, 7.865, 23.543], [10.414, 5.928, 16.532], [1.824, 0.302, 18.171], [3.485, 7.909, 20.037], [6.999, 5.457, 20.326], [10.466, 10.452, 22.444], [9.024, 8.091, 17.852], [0.418, 9.447, 16.221], [10.46, 3.768, 23.968], [5.211, 9.332, 22.155], [1.873, 1.446, 19.802], [5.249, 1.164, 19.851], [5.231, 6.758, 19.769], [0.014, 9.518, 18.329], [7.099, 4.16, 18.624], [7.0, 7.966, 19.649], [10.463, 6.578, 23.911], [3.464, 1.328, 23.917], [1.713, 4.081, 22.153], [6.827, 9.09, 17.814], [3.456, 9.206, 18.422], [8.715, 9.336, 22.151], [1.715, 1.355, 21.963], [8.716, 6.607, 21.957], [8.712, 2.615, 23.538], [10.463, 9.019, 23.969], [8.542, 1.37, 19.758], [6.96, 3.766, 23.964], [5.209, 1.353, 21.957], [6.964, 1.326, 23.908], [8.74, 6.969, 19.862], [1.668, 6.897, 19.853], [5.212, 6.604, 21.959], [10.478, 0.507, 20.112], [5.211, 2.616, 23.538], [8.712, 4.084, 22.15], [8.718, 1.356, 21.955], [10.462, 5.201, 22.443], [1.715, 6.603, 21.959], [6.963, 10.45, 22.442], [1.631, 8.258, 18.373], [3.463, 3.769, 23.97], [9.005, 3.154, 18.851], [6.962, 5.201, 22.442], [3.463, 10.451, 22.448], [10.446, 5.538, 20.165], [5.207, 10.489, 18.239], [10.356, 8.178, 20.044], [1.863, 5.566, 18.277], [3.45, 0.061, 20.279], [1.715, 9.33, 22.151], [8.714, 7.868, 23.539], [6.97, 0.15, 20.385], [3.462, 6.576, 23.914], [10.463, 1.327, 23.914], [5.21, 4.082, 22.148], [3.416, 5.439, 20.366], [6.963, 9.017, 23.968], [3.9, 0.169, 14.771], [3.739, 2.54, 19.75], [6.965, 7.57, 16.522], [8.578, 0.038, 18.28], [1.936, 8.936, 13.491], [0.205, 0.71, 11.956], [0.24, 3.288, 16.554], [7.02, 2.722, 12.211], [5.117, 3.213, 12.263], [6.616, 10.085, 15.93], [8.563, 5.647, 18.263], [6.54, 3.916, 15.249], [8.67, 6.779, 16.378], [1.883, 2.816, 15.845], [6.146, 2.108, 14.35], [5.143, 4.986, 14.952], [8.922, 7.23, 14.48], [3.327, 3.189, 16.945], [2.0, 4.079, 14.573], [7.75, 3.825, 13.676], [5.68, 0.312, 14.553], [10.127, 4.806, 14.258], [3.174, 6.305, 14.735], [3.101, 8.782, 16.309], [1.595, 1.139, 15.064], [7.987, 4.046, 11.261], [6.466, 3.169, 16.98], [1.956, 9.77, 15.236], [6.714, 2.568, 19.744]]}, "structure_after_r2SCAN": {"cell_angstrom": [10.5, 10.5, 29.0], "elements": "O O O O O O O O O Si O O Si Si O Si Si Si O O O O O O O Si O O O O O Si O O O O O O O O O O Si Si Si O Si O O O Si O O O Si Si O O Si Si Si O Si O Si Si O O Si O Si Si O Hf O O Hf Hf Hf O O Hf Hf O O O O Hf O O O O Hf Hf Hf Hf Hf O O O O Hf Hf O O O Hf O Hf O O O Hf Hf O O Hf O O Hf O Hf O O O Hf Hf O O O O O O Hf O O O O O O O O O O O O O Ta O O O Ta Ta Ta O O O O O O Ta Sr Sr O O O O Ta O", "tags": "0110111011010100010100100010011100100001110011011111110100010000010011112111221212211112112211111122211222221222112122222212122111112212221211111111111111111111111111111", "positions_angstrom": [[2.528, 2.356, 7.568], [2.466, 8.003, 10.775], [8.755, 10.189, 10.391], [9.384, 2.866, 5.295], [1.486, 6.179, 12.853], [0.042, 4.379, 11.646], [9.073, 9.145, 12.686], [5.701, 1.542, 7.953], [6.54, 1.971, 10.412], [1.425, 7.486, 9.684], [9.777, 0.232, 5.564], [1.212, 5.964, 10.108], [1.121, 2.605, 8.342], [9.173, 0.082, 11.897], [4.651, 5.591, 5.025], [5.046, 5.304, 8.179], [5.757, 1.38, 6.34], [9.125, 8.966, 9.403], [10.267, 6.33, 7.38], [3.998, 2.32, 10.035], [6.161, 8.542, 7.682], [0.676, 4.146, 8.185], [2.559, 10.398, 11.283], [8.3, 8.687, 6.013], [2.06, 7.514, 8.166], [2.782, 2.344, 5.949], [4.195, 8.419, 12.54], [6.246, 7.569, 5.24], [6.214, 5.723, 7.147], [7.894, 7.883, 9.398], [0.015, 8.265, 9.852], [9.137, 5.062, 11.094], [2.756, 3.814, 5.261], [6.211, 10.37, 5.866], [2.903, 4.517, 11.276], [10.495, 1.789, 7.5], [9.468, 9.701, 8.019], [2.093, 6.323, 5.856], [4.251, 1.66, 5.727], [5.975, 10.192, 12.764], [1.208, 1.928, 9.83], [6.81, 7.743, 12.63], [6.706, 8.83, 6.186], [8.045, 3.649, 5.881], [2.726, 8.968, 12.021], [2.45, 2.221, 12.149], [3.29, 5.213, 5.844], [7.82, 5.112, 15.794], [8.206, 1.246, 12.484], [5.255, 6.593, 9.214], [1.565, 1.193, 11.256], [5.57, 4.003, 8.962], [5.732, 8.828, 10.411], [8.946, 6.422, 11.981], [1.117, 7.121, 6.894], [3.643, 3.09, 11.441], [1.428, 1.684, 5.3], [7.371, 4.934, 5.053], [9.78, 4.975, 8.146], [1.485, 5.277, 11.558], [6.162, 5.963, 5.542], [6.855, 2.518, 5.905], [9.676, 9.382, 6.448], [8.59, 4.231, 7.321], [10.389, 1.69, 5.868], [6.257, 7.906, 9.161], [3.717, 4.89, 7.374], [0.492, 8.458, 6.203], [5.706, 8.769, 12.024], [9.171, 5.412, 9.542], [5.461, 2.419, 9.298], [8.422, 7.669, 12.911], [3.363, 9.015, 23.83], [3.237, 4.21, 18.568], [4.956, 7.977, 17.993], [5.096, 5.127, 18.343], [1.614, 2.614, 23.4], [1.615, 7.863, 23.397], [10.396, 4.551, 18.052], [6.866, 6.574, 23.766], [1.261, 3.214, 18.944], [3.364, 5.199, 22.299], [5.115, 7.862, 23.398], [10.336, 5.949, 16.414], [1.753, 0.326, 18.009], [3.399, 7.905, 19.907], [6.906, 5.445, 20.18], [10.368, 10.45, 22.299], [8.953, 8.095, 17.775], [0.321, 9.44, 16.113], [10.362, 3.765, 23.823], [5.113, 9.33, 22.01], [1.787, 1.454, 19.654], [5.152, 1.176, 19.716], [5.143, 6.754, 19.633], [-0.068, 9.525, 18.219], [7.007, 4.165, 18.47], [6.909, 7.964, 19.535], [10.365, 6.575, 23.766], [3.366, 1.325, 23.772], [1.615, 4.078, 22.008], [6.735, 9.125, 17.717], [3.376, 9.206, 18.3], [8.617, 9.333, 22.006], [1.617, 1.352, 21.818], [8.618, 6.604, 21.812], [8.614, 2.612, 23.393], [10.365, 9.017, 23.824], [8.444, 1.379, 19.612], [6.862, 3.763, 23.819], [5.111, 1.35, 21.812], [6.866, 1.323, 23.763], [8.657, 6.976, 19.739], [1.582, 6.895, 19.72], [5.114, 6.601, 21.814], [10.389, 0.515, 19.954], [5.113, 2.613, 23.393], [8.614, 4.082, 22.005], [8.62, 1.354, 21.81], [10.364, 5.198, 22.298], [1.617, 6.6, 21.814], [6.865, 10.447, 22.297], [1.54, 8.277, 18.264], [3.365, 3.766, 23.826], [8.911, 3.156, 18.69], [6.864, 5.199, 22.298], [3.365, 10.448, 22.303], [10.355, 5.536, 20.023], [5.108, 10.502, 18.108], [10.276, 8.182, 19.946], [1.782, 5.575, 18.135], [3.355, 0.063, 20.135], [1.617, 9.327, 22.006], [8.616, 7.865, 23.394], [6.872, 0.153, 20.232], [3.364, 6.574, 23.77], [10.365, 1.324, 23.77], [5.112, 4.08, 22.003], [3.321, 5.431, 20.223], [6.865, 9.015, 23.823], [3.795, 0.255, 14.776], [3.64, 2.543, 19.598], [6.904, 7.644, 16.395], [8.483, 0.051, 18.145], [1.874, 8.939, 13.429], [0.181, 0.694, 11.94], [0.177, 3.319, 16.398], [6.966, 2.699, 12.17], [5.069, 3.256, 12.195], [6.542, 10.141, 15.848], [8.478, 5.658, 18.137], [6.434, 3.97, 15.134], [8.589, 6.802, 16.301], [1.811, 2.815, 15.687], [6.1, 2.142, 14.228], [5.036, 5.038, 14.841], [8.858, 7.229, 14.405], [3.244, 3.178, 16.807], [1.946, 4.077, 14.423], [7.665, 3.896, 13.585], [5.578, 0.367, 14.505], [10.054, 4.83, 14.187], [3.076, 6.365, 14.646], [3.01, 8.778, 16.205], [1.426, 1.149, 14.911], [7.958, 3.978, 11.18], [6.358, 3.171, 16.839], [1.867, 9.801, 15.157], [6.621, 2.572, 19.579]]}, "run_times": ["melt and quench of 2 cells with the learned potential PET-MAD, 64 runs (169 atoms): 2,132 to 3,980 s each on 4 vCPUs (AMD EPYC, Intel Xeon).", "r²SCAN relaxation, 128 runs (169 atoms): 130 to 752 s each on 16 vCPUs (AMD EPYC, Intel Xeon).", "HSE06 single point, 4 runs (169 atoms): 419 to 652 s each on 16 vCPUs (AMD EPYC)."]}